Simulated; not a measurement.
{"property": "migration barrier of a dopant or an impurity", "host": "TaN", "host_structure": "WC-type", "guest": "W", "defect": "W on a site of Ta, paired with a vacancy of Ta", "definition": "The highest point of the lowest path that was found on which the guest can travel without end in at least one direction, counted from the defect's lowest form (a form is a relaxed local minimum). As for diffusion in equilibrium, the path needn't pass through that form, though a guest that starts there has to get out of it first. Only paths on which the vacancy stays within 4.2 Å of the guest's site count, so the path has any way that the vacancy needs round the guest as well as their exchange. At most one host atom may be on a site of another element, and it has to stay near the guest. It leaves out the energy to form the vacancy.", "method": "Plane-wave PAW DFT in our DFT code, on the host's r²SCAN lattice, with the supercell fixed and all atoms free. Forms were relaxed from many starts and joined by climbing-image elastic bands, in r²SCAN at 420 eV, in 96 sites with 2×2×2 k-points. In all it took 22 relaxations and 25 bands in r²SCAN. r²SCAN's barrier is from single points on the deciding structures, at 520 eV with 5×5×4 k-points. It has no spin polarisation. There is no zero-point, thermal, spin–orbit or added dispersion term.", "known_errors": "r²SCAN missed 10 measured activation energies of solutes in Cu and Al by 0.23 eV on average (at worst 0.56 too low). No other host was checked. The search can miss a lower form or path. A second one, with other random starts and twice the effort, moved 3 of 97 barriers by over 0.1 eV. VASP, on the same structures, came within 0.02 eV of 18 r²SCAN barriers of closed-shell defects in hosts with a gap, on average, and 0.11 at worst.", "migration_barrier_eV": {"r2SCAN": 3.96}, "r2SCAN_barrier_is_for_travel": "along [0 0 1]", "highest_hop_in_which_the_guest_moves": {"top_over_the_lowest_form_eV": {"r2SCAN": 2.14}, "top_over_its_own_lower_end_in_r2SCAN_as_relaxed_eV": 2.08}, "directions": {"about": "These are r²SCAN's as relaxed, and those by extent count from form A. Directions and planes are in the conventional cell, and stand for their equivalents, which together may span more dimensions than one path does. All but the lowest had a lighter search, and so are upper bounds.", "r2SCAN_barriers_by_extent_of_travel_eV": {"along [0 0 1]": 3.93, "in all three dimensions": 4.3}}, "path": {"about": "Structures and energies here are r²SCAN's as relaxed, before the final single points, and energies count from form A. A letter stands for all of a form's copies by symmetry, and a hop may be taken either way. Up to five of the lowest forms are listed, with those on the path. Other atoms than those named may lie well off their sites.", "forms": {"A": {"r2SCAN_energy_eV": 0.0, "is": "W on a site of Ta, with a site of Ta empty 4.1 Å from its own. Nearest to the guest are 6 N at 2.13 to 2.22 Å."}, "B": {"r2SCAN_energy_eV": 0.12, "is": "W on a site of Ta, with a site of Ta empty 2.9 Å from its own. Nearest to the guest are 6 N at 2.19 to 2.23 Å."}, "C": {"r2SCAN_energy_eV": 0.12, "is": "W on a site of Ta, with a site of Ta empty 2.9 Å from its own. Nearest to the guest are 6 N at 2.19 to 2.25 Å."}, "D": {"r2SCAN_energy_eV": 1.26, "is": "W between the sites, which leaves two sites empty, 2.9 Å apart. Nearest to the guest are 3 N at 1.93 Å."}, "E": {"r2SCAN_energy_eV": 1.94, "is": "W on a site of Ta, with a site of Ta empty 2.9 Å from its own. Nearest to the guest are 6 N at 2.11 to 2.23 Å."}}, "hops": [{"hop": 1, "between": ["C", "A"], "largest_moves": "Ta by 2.9 Å", "r2SCAN_energies_along_it_eV": [0.12, 1.29, 3.37, 3.93, 3.58, 2.41, 0.79, 0.01], "is_the_highest": true}, {"hop": 2, "between": ["C", "D"], "largest_moves": "W by 1.4 Å", "r2SCAN_energies_along_it_eV": [0.12, 1.26, 2.2, 1.66, 1.26]}, {"hop": 3, "between": ["E", "A"], "largest_moves": "Ta by 1.3 Å", "r2SCAN_energies_along_it_eV": [1.94, 2.09, 1.7, 0.65, 0.0]}, {"hop": 4, "between": ["B", "E"], "largest_moves": "Ta by 1.3 Å", "r2SCAN_energies_along_it_eV": [0.12, 0.68, 1.77, 2.06, 1.94]}], "a_sequence_of_hops_that_repeats": [1, 2, 2, 1, 3, 4, 4, 3], "at_the_highest_saddle": "Nearest to the guest are 6 N at 2.12 to 2.23 Å."}, "r2SCAN_as_relaxed_by_sites_in_the_supercell_eV": {"96": 3.93}, "structures": {"about": "The cells are the host's r²SCAN ones. The atoms are those within 4.5 Å of the guest, in Å from it, as r²SCAN relaxed them. The saddle needn't lie beside the lowest form.", "space_group": "P-6m2 (187)", "conventional_cell_ang": [[2.936, 0.0, 0.0], [-1.468, 2.543, 0.0], [0.0, 0.0, 2.885]], "supercell_ang": [[0.0, -10.171, 0.0], [-8.808, 5.085, 0.0], [0.0, 0.0, -11.538]], "lowest_form": ["W 0.00 0.00 0.00", "N 1.37 -0.86 -1.38", "N 1.48 -0.82 1.41", "N -1.46 -0.83 1.43", "N -1.47 -0.83 -1.43", "N 0.02 1.69 -1.43", "N 0.01 1.70 1.43", "Ta 0.04 -0.01 -2.88", "Ta 0.01 0.01 2.88", "Ta 1.46 -2.52 0.00", "Ta -1.47 -2.53 0.00", "Ta -2.93 0.01 0.00", "Ta -1.45 2.55 0.00", "Ta 2.93 0.01 -0.13", "Ta 1.48 2.56 0.00", "N 0.00 -3.37 1.44", "N 2.94 1.70 1.42", "N 0.00 -3.38 -1.45", "N -2.93 1.70 -1.45", "N -2.93 1.71 1.44", "N 2.93 1.81 -1.40", "Ta 1.46 -2.49 -2.89", "Ta 1.47 -2.53 2.89", "Ta -1.46 -2.53 2.88", "Ta -1.47 -2.54 -2.88", "Ta -2.93 0.02 -2.88", "Ta -1.46 2.55 -2.88", "Ta -2.93 0.02 2.88", "Ta 2.94 0.02 2.89", "Ta -1.47 2.56 2.89", "Ta 1.48 2.55 2.88", "Ta 1.51 2.54 -2.88"], "highest_saddle": ["W 0.00 0.00 0.00", "N 0.06 1.71 -1.25", "N 1.49 -0.87 -1.33", "N 1.44 -0.84 1.46", "N -1.48 -0.83 1.45", "N -1.54 -0.80 -1.41", "N -0.03 1.70 1.45", "Ta 1.45 -2.52 0.03", "Ta 2.91 -0.02 0.03", "Ta -0.02 0.01 2.92", "Ta -1.50 -2.50 0.02", "Ta 1.45 2.55 0.05", "Ta -1.48 2.57 -0.03", "Ta -2.96 0.00 0.03", "Ta -0.93 1.13 -2.87", "N 2.90 1.68 -1.41", "N -0.03 -3.35 -1.43", "N -2.95 1.62 -1.43", "N -0.03 -3.37 1.47", "N 2.91 1.70 1.48", "N -2.94 1.71 1.46", "Ta 2.88 -0.02 -2.86", "Ta 1.45 -2.50 -2.86", "Ta -1.51 -2.50 -2.85", "Ta 1.45 2.55 -2.86", "Ta 2.92 0.01 2.92", "Ta 1.44 -2.54 2.92", "Ta 1.45 2.55 2.91", "Ta -1.48 -2.53 2.92", "Ta -2.95 0.02 2.92", "Ta -1.49 2.55 2.91", "Ta -3.14 -0.10 -2.85"]}, "warnings_in_any_run_including_those_set_aside": {"cutoff_below_recommended": "The cutoff of 420 eV is below the recommended 500 eV.", "neb_end_point": "The last end point has a residual force of 0.119 eV/Å, so the barrier from this end point is underestimated.", "neb_electronic_states": "The barrier may be based on energies from two different electronic states."}, "run_times": ["a stretch of the search, which is many r²SCAN relaxations and elastic bands, in our DFT code, 3 runs (95 atoms): 714 to 6,469 s each on 16 vCPUs (AMD EPYC).", "r²SCAN single point, at the higher cutoff and on the finer mesh, in our DFT code, 4 runs (95 atoms): 263 to 342 s each on 16 vCPUs (AMD EPYC)."]}